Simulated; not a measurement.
{"formula": "LaBiCu2O2Se2", "space_group": "P4mm", "property": "large polarons", "method": {"name": "r²SCAN, by Fröhlich's model and Feynman's solution of it, from the band masses, the Born charges and the vibrations at Γ", "program": "dft", "known_error": "In our tests on six simple semiconductors and halides, the electrons' coupling lay within 20% of the value that follows from measurements in five (listed by Devreese, arXiv:cond-mat/0004497) and was half of it in CuCl (whose measured phonon we took from memory), and holes, edges of d or f bands and compounds of Pb, Bi or Po weren't tested."}, "notes": ["Spin–orbit coupling is left out. Where an edge is made of the levels of Bi or Se, other than s levels, it can change that carrier's mass severalfold, and the other values change with the mass.", "Masses are in electron masses, at the polar phonons' energy from each band edge, and α is the Fröhlich coupling. The model leaves out short-range forces, which can trap a carrier whatever its α.", "The remaining notes are on the crystal's structure and ground state.", "r²SCAN binds monovalent Cu in oxides too weakly against divalent Cu and the metal, by about 0.1 eV for each Cu atom in our test against measurement. So it makes Cu₂O unstable against CuO and Cu, though the real one is stable.", "The ground state's two gaps alone don't show whether spin–orbit coupling has inverted the bands.", "r²SCAN puts Cu's and Ag's filled d levels too high, so such a compound's gap is typically 0.6 to 1.1 eV too narrow, and can close.", "With spin–orbit coupling a gap in r²SCAN is usually too narrow, unless the bands are inverted, so it needn't be nearer the real one than the gap without."], "caution": "Some of these results are doubtful; see the notes after them.", "values": {"electron_frohlich_coupling": 0.827, "electron_polaron_binding_meV": 23, "electron_polaron_mass_m_e": 0.23, "hole_frohlich_coupling": 2.23, "hole_polaron_binding_meV": 64, "hole_polaron_mass_m_e": 2.3, "mean_longitudinal_polar_phonon_meV": 27}, "structure": {"cell": {"a": 3.994, "c": 8.902}, "sites": [["La", "1a", 0, 0, 0], ["Bi", "1b", 0.5, 0.5, 0.2795], ["Cu", "2c", 0.5, 0, 0.6483], ["O", "2c", 0.5, 0, 0.1498], ["Se", "1a", 0, 0, 0.4843], ["Se", "1b", 0.5, 0.5, 0.8223]], "relaxed_in": "r²SCAN", "starting_structure": "a calculated one from the Open Quantum Materials Database"}, "ground_state": {"method": "r²SCAN", "program": "dft", "energy_above_hull_meV_per_atom": 8, "magnetic_order": "none"}, "notes_on_the_results": {"notes": ["ε∞ is 10.31 and ε₀ is 50.5, and 1/ε∞ − 1/ε₀, as a mean over directions, is 0.0760. The longitudinal polar modes that screen most lie between 7 and 60 meV. One mean stands for them only roughly.", "Electrons, at Z: the conductivity mass is 0.19, and α uses ⟨√m⟩² = 0.21. Summed over the polar modes, α is 0.83, and with a mean phonon of 28 meV the length √(ħ/2mω) is 25.5 Å. The polaron is bound by 23.1 meV, and its mass is 0.23. With the band's anisotropy, the coupling is taken to add to the polaron's mass as α = 0.94 would in a round band. By direction and band, the masses run from about 0.14 to 0.62 or more, so one mass stands for them only roughly.", "Holes, at Γ: the conductivity mass is 1.3, and α uses ⟨√m⟩² = 1.6, over 2 bands. Summed over the polar modes, α is 2.23, and with a mean phonon of 28 meV the length √(ħ/2mω) is 9.4 Å. The polaron is bound by 63.8 meV, and its mass is 2.3. With the band's anisotropy, the coupling is taken to add to the polaron's mass as α = 2.72 would in a round band. The bands' mixing, which is left out, would make the polaron heavier. By direction and band, the masses run from about 0.43 to 11 or more, so one mass stands for them only roughly. At Z the valence bands are within 0.05 eV of this edge, which a parabola with that conductivity mass wouldn't be, so the holes' values are rough.", "With so narrow a calculated gap, ε∞ and a light band's mass can be far off, and the polarons' values with them.", "Spin–orbit coupling more than halves the gap in r²SCAN, so these values, which leave it out, may be far off."]}, "run_times": {"this_property": ["r²SCAN DFPT Γ-point phonons, permittivity and Born charges with their ground state (8 atoms, 294 k-points, further k-points of its own for the field's response): 2.0 min on 16 vCPUs (Intel Xeon).", "r²SCAN DFPT Γ-point phonons with their ground state (8 atoms, 1,152 k-points): 3.1 min on 16 vCPUs (Intel Xeon).", "r²SCAN single point with band energies, 2 runs (8 atoms, 192 k-points, bands at 49 k-points): 48 s each on 4 vCPUs (Intel Xeon).", "Together these used 88 vCPU-minutes."]}}